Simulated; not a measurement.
{"formula": "Ba5Al5Sn", "space_group": "P-6m2", "property": "plasma frequency and Fermi velocity", "method": {"name": "r²SCAN", "program": "The DFT code and BoltzTraP2 26.3.1", "known_error": "In our tests on 28 metals, its plasma frequencies missed the measured ones by 13% in the median and were mostly too high, most of all in the magnets Fe and FeSn, at 1.7 and 2.6 times the measured."}, "notes": ["BoltzTraP2 interpolated the bands from 364 irreducible k-points. The sums over the Fermi surface are at 300 K, without spin–orbit coupling. The plasma frequency is Drude's, unscreened. All electrons are taken to have one mean free path λ, which isn't calculated. Correlations that make electrons heavier are left out."], "structure": {"cell": {"a": 6.067, "c": 11.24}, "sites": [["Ba", "1a", 0, 0, 0], ["Ba", "2h", "1/3", "2/3", 0.3276], ["Ba", "2i", "2/3", "1/3", 0.2007], ["Al", "2g", 0, 0, 0.3257], ["Al", "3k", 0.8219, 0.1781, 0.5], ["Sn", "1c", "1/3", "2/3", 0]], "relaxed_in": "r²SCAN", "starting_structure": "a calculated one from the Materials Project"}, "values": {"plasma_frequency_eV": 2.27, "rms_fermi_velocity_1e5_m_per_s": 4.85, "resistivity_times_mean_free_path_1e-16_ohm_m2": 51.1, "lowest_plasma_frequency_eV": 2.04, "highest_plasma_frequency_eV": 2.38, "resistivity_times_mean_free_path_along_best_axis_1e-16_ohm_m2": 47.9, "resistivity_times_mean_free_path_along_worst_axis_1e-16_ohm_m2": 58.8}, "ground_state": {"method": "r²SCAN", "program": "dft", "energy_above_hull_meV_per_atom": 0, "magnetic_order": "none"}, "notes_on_the_results": {"notes": ["The plasma frequency is 2.38 eV in the ab plane and 2.04 along c, with a root mean square of 2.27.", "The resistivity times λ is 47.9 × 10⁻¹⁶ Ω m² in the ab plane and 58.8 along c, with a harmonic mean of 51.1."]}, "run_times": {"this_property": ["r²SCAN single point with band energies (11 atoms, 196 k-points, bands at 30 k-points): 17 s on 4 vCPUs (AMD EPYC).", "r²SCAN single point with band energies, 6 runs (11 atoms, 196 k-points): from 13 s (bands at 64 k-points) to 56 s (bands at 364 k-points) on 16 vCPUs (AMD EPYC), summing to 2.8 min.", "BoltzTraP2, band interpolation and Boltzmann transport, 4 runs (11 atoms, 6 bands): from 2 s (30 irreducible k-points) to 4 s (364 irreducible k-points) on 4 vCPUs (Intel Xeon), summing to 11 s.", "Together these used 47 vCPU-minutes."]}}